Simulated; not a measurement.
{"material": "rutile TiO₂ with 2 Al for Ti and 1 O vacancy in 12 formula units, with its cations in a quasi-random order, stress-free", "wanted": "its permittivity, soft modes and gap, as a capacitor's dielectric", "series": ["rutile TiO₂ with n times 2 Al for Ti and 1 O vacancy, with its cations in a quasi-random order, stress-free: the share changes"], "method": "Plane-wave PAW DFT in VASP 6.6.1 (a patched build, r10), at 0 K and without spin, in a neutral periodic cell, Ti₁₀Al₂O₂₃. It has a cutoff of 600 eV, mostly the GW potentials, a correction for Pulay stress, and 8 k-points, moved a quarter of a step off Γ. Its cations' order is the one in that cell whose pair correlations are nearest to a random alloy's. The learned potential PET-MAD relaxed all 12 distinct arrangements of its vacancies. It then searched for distortions from 202 shaken starts, and PBEsol relaxed its lowest 3 minima and went on from the lowest. The arrangements had two searches, of which the second and longer favoured symmetric ones, and replaced the first only if PBEsol put it 3 meV per formula unit lower. As the cell repeats, its added Al atoms form endless rows of sites under 4.7 Å apart. Each functional relaxed the atoms and the lattice itself, and went on downhill wherever a vibration at Γ was unstable, alone or with a strain, whose stiffness was taken from the learned potential. So only distortions with this cell's period were tried. Force constants are by central differences: along all 102 directions in PBEsol, and along the soft and polar ones (16 in r²SCAN+rVV10 and 18 in the LDA) in the others, with PBEsol's between the rest. Optical permittivities and Born charges are by perturbation theory, which VASP doesn't have for meta-GGAs. So each permittivity that is labelled r²SCAN+rVV10 has that functional's structure and forces, but PBEsol's optical part and Born charges on that structure. For fields of 1 MV/cm, the atoms are relaxed at fixed strain under the field's forces on their zero-field Born charges, with the symmetry that the field leaves. Gaps are on a finer mesh through Γ. A hybrid's is for the r²SCAN+rVV10 structure, as PBEsol's gap there plus the hybrid's change from it on a coarse mesh. The dielectric-dependent hybrid is PBE0 with its share of exact exchange set to 1 over PBEsol's mean optical permittivity there.", "definitions": "Permittivities are relative and at fixed strain, for one domain with classical ions at 0 K, and have no part from moving walls, hopping defects or carriers. a, b and c are the conventional axes of the ideal rutile structure, as this cell deforms them. Where it shears them, values along a, b and c are along the three perpendicular directions that lie nearest to them. A mean is a third of the trace. A numerical range is for every force constant being 0.1 eV/Å² stiffer or softer, and a permittivity is given as over a value where a direction that carries a dipole is too flat to resolve. The permittivity between two fields is the change in electric displacement over the change in field, each applied to the relaxed cell. An axis's soft mode is the lowest transverse vibration that gives at least a tenth of the ions' permittivity along it, or else the one that gives most. Where several give about a tenth, a slight change in the forces can change which that is. A negative frequency is an imaginary one. A polar distortion is one that allows a polarisation which the ions on their ideal sites wouldn't, and may be only a dopant's off-centring. Shifts are from the nearest ideal sites, less the anions' mean shift. Their polarisation has no part from the electrons, and includes that of the atoms that move around a dopant or vacancy, which isn't ferroelectricity. Space groups hold within 0.012 Å, and coordinations are Hoppe's effective ones. A cell's framework is the bonds of the cations on Ti's sites, up to 1.3 times each one's mean length. The cell counts as its phase while it keeps most of the ideal framework's bonds, gains few others, and keeps roughly its shape, so it may be tilted, distorted, or rebuilt around a dopant.", "known_errors": ["Against measurements, where the first method is judged by marks that were set beforehand. In these checks alone, a cell with any polar distortion counts as having a 1/ε of 0, since none of the measured crystals is ferroelectric.", "1/ε of rutile, anatase, SnO₂ and GeO₂ at room temperature, in r²SCAN+rVV10, PBEsol and the LDA: 7 values are off by a mean 27%, 31% and 21%, or with signs −23%, −31% and −19% (mark 20%). That misses.", "1/ε of rutile, titanates and BaZrO₃ under 50 K, in r²SCAN+rVV10, PBEsol and the LDA: 6 values are off by a mean 32%, 49% and 31%, or with signs −27%, −49% and −2.7% (mark 20%). That misses.", "1/ε between undoped oxides or their axes, in r²SCAN+rVV10, PBEsol and the LDA: 20 changes are off by 23%, 24% and 26% of their mean size (mark 50%); the sign is right in 20, 20 and 20 of 20 (mark 80%). That passes. Scored again afterwards, with each polar cell's own permittivity: 20 changes are off by 24%, 26% and 26% of their mean size; the sign is right in 20, 19 and 20 of 20.", "1/ε with doping or alloying, in rutile, perovskites and MgO, where Al in rutile has only a sign, in r²SCAN+rVV10, PBEsol and the LDA: 7 changes are off by 132%, 122% and 136% of their mean size (mark 50%); the sign is right in 8, 5 and 7 of 10 (mark 80%). That misses. Scored again afterwards, with each polar cell's own permittivity: 7 changes are off by 62%, 72% and 63% of their mean size; the sign is right in 8, 6 and 7 of 10.", "SrTiO₃'s permittivity between ±1 MV/cm at room temperature, from a fit that is probably extrapolated, and which of two directions in rutile a field lowers more, in r²SCAN+rVV10, PBEsol and the LDA: 1 value is off by 39%, 54% and 17%, or with signs 39%, 54% and 17% (mark 30%); the sign is right in 1, 1 and 1 of 1 (mark 100%). That misses.", "Undoped oxides' soft modes at room temperature, in r²SCAN+rVV10, PBEsol and the LDA: 11 values are off by a mean 17%, 27% and 15%, or with signs −14%, −27% and −9% (mark 15%). That misses.", "Undoped oxides' lattice constants at room temperature, in r²SCAN+rVV10, PBEsol and the LDA: 12 values are off by a mean 0.2%, 0.3% and 1.2%, or with signs −0.2%, −0.3% and −1.2% (mark 0.5%). That passes.", "Undoped oxides' optical permittivity, which for the first method is PBEsol's on its structure, in r²SCAN+rVV10, PBEsol and the LDA: 7 values are off by a mean 15%, 16% and 15%, or with signs 15%, 16% and 15% (mark 10%). That misses.", "Undoped oxides' gaps, mostly optical ones, in HSE06, the dielectric-dependent hybrid, r²SCAN+rVV10, PBEsol and the LDA: 18 values are off by a mean 8%, 6%, 29%, 42% and 40%, or with signs −2.6%, 3.0%, −29%, −42% and −40% (mark 10%); 11 changes are off by 38%, 20%, 38%, 48% and 43% of their mean size (mark 50%); the sign is right in 10, 11, 10, 9 and 10 of 11 (mark 80%). That passes.", "Undoped rutile TiO₂ is much too soft here. Its permittivity in r²SCAN+rVV10 is about 270 along a and 440 along c, against a measured 90 and 167 at room temperature, and 115 and 251 at 4 K (Samara and Peercy). So it probably turns polar too readily with strain or dopants. In PBEsol even the stress-free crystal distorts, by its vibration at (½, ½, ¼), which the real one doesn't.", "A ferroelectric cell's permittivity is that of one frozen domain. So a dopant or strain that makes it more polar can lower it here, and yet raise it at room temperature, by bringing the Curie point nearer. No such permittivity has a check against measurements.", "A finer k-mesh moved a soft mode's force constant by up to 0.1 eV/Å² in rutile, anatase and SrTiO₃, which is about 3% of a permittivity of 100, and 30% of one of 1,000. Equivalent axes can differ by as much. Four cases were repeated whole on finer meshes, which moved their gaps by under 1%.", "In the first 63 repeats in Quantum ESPRESSO, with other potentials, PBEsol's 1/ε differed by a median 3%. Soft crystals differed more: KTaO₃'s permittivity was about 330 here and 2,500 there, and BaO's 109 and 75.", "A doped cell is one arrangement, and not an average over them. So the arrangement, and the cell's shape, can decide the sign of a change, and of a trend with the share.", "The learned potential slightly favours polar forms. Of the first 135 cells that were searched again from another seed, two ended lower, by 1 and 4 meV per formula unit. "], "doubts": ["Some of these results are doubtful; see the notes after them."], "static_permittivity_along_a_b_c": {"r²SCAN+rVV10": [120, 120, 136], "PBEsol": [167, 171, 209], "LDA": [120, 118, 138]}, "mean_static_permittivity": {"r²SCAN+rVV10": 125, "PBEsol": 183, "LDA": 125}, "principal_static_permittivities": {"r²SCAN+rVV10": [78.7, 135, 162], "PBEsol": [73.8, 206, 268], "LDA": [79.5, 138, 157]}, "optical_permittivity_along_a_b_c": {"PBEsol on the r²SCAN+rVV10 structure": [6.39, 6.36, 7.26], "PBEsol": [6.3, 6.26, 7.21], "LDA": [6.46, 6.42, 7.31]}, "along c (the most polarisable axis in PBEsol)": {"static_permittivity's_numerical_range": {"r²SCAN+rVV10": [129, 143], "PBEsol": [192, 232], "LDA": [131, 145]}, "permittivity_between_fields_of_±1_MV_per_cm": {"r²SCAN+rVV10": 125, "PBEsol": 168, "LDA": 128}, "polarisation_gained_in_each_field_uC_per_cm2": {"r²SCAN+rVV10": [11.33, 10.71], "PBEsol": [15.76, 13.75], "LDA": [11.36, 11.12]}, "energy_stored_in_each_field_J_per_cm3": {"r²SCAN+rVV10": [5.43, 5.1], "PBEsol": [7.16, 6.24], "LDA": [5.48, 5.34]}}, "soft_mode_along_a_b_c_per_cm": {"r²SCAN+rVV10": [65, 65, 90], "PBEsol": [46, 46, 72], "LDA": [68, 68, 100]}, "its_share_of_the_ions'_permittivity": {"r²SCAN+rVV10": [0.28, 0.31, 0.15], "PBEsol": [0.51, 0.55, 0.29], "LDA": [0.2, 0.24, 0.57]}, "the_cell's_lowest_and_highest_optical_vibration_per_cm": {"PBEsol": [46, 834]}, "gap_eV": {"r²SCAN+rVV10": 2.32, "PBEsol": 1.97, "LDA": 1.91, "HSE06": 3.52, "dielectric-dependent hybrid": 3.32}, "dielectric-dependent_hybrid's_share_of_exact_exchange": 0.15, "space_group": {"r²SCAN+rVV10": "P1, with a polar distortion", "PBEsol": "P1, with a polar distortion", "LDA": "P1, with a polar distortion"}, "a_b_c_A": {"r²SCAN+rVV10": [4.555, 4.556, 2.948], "PBEsol": [4.566, 4.567, 2.941], "LDA": [4.523, 4.524, 2.921]}, "angles_deg": {"r²SCAN+rVV10": [90.2, 90.2, 88.7], "PBEsol": [90.2, 90.2, 88.7], "LDA": [90.2, 90.2, 88.8]}, "volume_per_formula_unit_A3": {"r²SCAN+rVV10": 30.58, "PBEsol": 30.66, "LDA": 29.87}, "mean_polar_shift_of_Ti_along_a_b_c_A": {"r²SCAN+rVV10": [0.016, 0.016, 0.029], "PBEsol": [0.01, 0.011, 0.031], "LDA": [0.019, 0.019, 0.031]}, "polarisation_of_the_ions'_shifts_by_formal_charges_uC_per_cm2": {"r²SCAN+rVV10": 3.6, "PBEsol": 3.4, "LDA": 4.5}, "what_explains_them_in_r²SCAN+rVV10": {"by_element": {"Ti": {"mean_bond_A": 1.943, "shortest_bond_A": 1.759, "coordination": 5.7, "largest_shift_A": 0.31, "mean_PBEsol_born_charge_along_a_b_c_e": [5.92, 5.87, 6.75]}, "Al": {"mean_bond_A": 1.851, "shortest_bond_A": 1.795, "coordination": 4.9, "largest_shift_A": 0.37, "mean_PBEsol_born_charge_along_a_b_c_e": [3.05, 3.08, 4.08]}, "O": {"largest_shift_A": 0.2, "mean_PBEsol_born_charge_along_a_b_c_e": [-2.84, -2.82, -3.29]}}, "framework's_bonds": {"ideal": 69, "lost": 0, "new": 0}, "cations_on_the_sites_beside_each_anion_vacancy": ["Al Al Ti"], "valence_edge": {"over_the_mean_potential_at_the_oxygen_cores_eV": 122.71, "elements'_shares": {"O": 0.98}}, "conduction_edge": {"over_the_mean_potential_at_the_oxygen_cores_eV": 125.03, "elements'_shares": {"Ti": 0.94, "O": 0.06}}}, "changes": {"from": "rutile TiO₂, stress-free", "1000 over the mean static permittivity": {"r²SCAN+rVV10": 4.9, "PBEsol": 3.4, "LDA": 3.9, "methods_agree_on_the_sign": "yes"}, "the permittivity between fields of ±1 MV/cm along the most polarisable axis": {"r²SCAN+rVV10": -179.0, "PBEsol": -247.0, "LDA": -144.0, "methods_agree_on_the_sign": "yes"}, "the gap, in eV": {"r²SCAN+rVV10": 0.11, "PBEsol": 0.1, "LDA": 0.07, "HSE06": 0.12, "dielectric-dependent hybrid": 0.32, "methods_agree_on_the_sign": "yes"}}, "r²SCAN+rVV10_structure": {"cell_A": [[4.605, 4.606, -0.016], [4.505, -4.506, -0.002], [0.018, 0.013, -8.843]], "fractional_positions": {"Ti": "0.0382 0.5000 0.8122; 0.9999 0.5000 0.4874; 0.4971 0.9863 0.8362; 0.9849 0.9998 0.6681; 0.4827 0.9996 0.5002; 0.9875 0.0001 0.3307; 0.5005 0.0136 0.1650; 0.9986 0.0003 0.0048; 0.5270 0.4818 0.6726; 0.5152 0.5180 0.3275", "Al": "0.0323 0.5003 0.1835; 0.4431 0.5000 0.0017", "O": "0.9935 0.2007 0.8354; 0.9931 0.7990 0.8356; 0.2106 0.5000 0.6584; 0.9952 0.1959 0.5007; 0.9948 0.8042 0.5008; 0.2089 0.5009 0.3389; 0.9949 0.2042 0.1660; 0.9950 0.7963 0.1661; 0.1652 0.5000 0.0053; 0.4981 0.3102 0.8443; 0.3001 0.9991 0.6684; 0.6927 0.0002 0.6704; 0.5136 0.3039 0.5010; 0.3008 0.0003 0.3341; 0.6926 0.0000 0.3311; 0.4999 0.3107 0.1564; 0.2990 0.0002 0.0009; 0.6938 0.9999 0.0000; 0.4977 0.6885 0.8446; 0.5139 0.6953 0.5014; 0.5000 0.6908 0.1567; 0.8174 0.4992 0.6703; 0.8173 0.5008 0.3235"}}, "notes_on_the_results": {"doubts": ["In r²SCAN+rVV10, PBEsol and the LDA the cell is polar, so its permittivity may be a frozen ferroelectric's, and far from that at room temperature."]}, "run_times": ["a search with the learned potential PET-MAD, 5 runs (10 to 35 atoms): 32 to 184 s each on 16 vCPUs (AMD EPYC, Intel Xeon).", "a search with the learned potential PET-MAD, 3 runs (35 atoms): 261 to 316 s each on 32 vCPUs (AMD EPYC).", "PBEsol relaxation in VASP, 12 runs (35 atoms): 191 to 1,053 s each on 32 vCPUs (AMD EPYC, Intel Xeon).", "PBEsol forces on displaced atoms in VASP, 26 runs (35 atoms): 1,036 to 3,566 s each on 32 vCPUs (AMD EPYC, Intel Xeon).", "r²SCAN+rVV10 relaxation in VASP, 5 runs (35 atoms): 714 to 1,321 s each on 32 vCPUs (AMD EPYC, Intel Xeon).", "PBEsol permittivity and Born charges by perturbation theory in VASP, 3 runs (35 atoms): 981 to 1,672 s each on 32 vCPUs (AMD EPYC).", "r²SCAN+rVV10 forces on displaced atoms in VASP, 16 runs (35 atoms): 732 to 3,209 s each on 32 vCPUs (AMD EPYC, Intel Xeon).", "r²SCAN+rVV10 relaxation under constant forces in VASP, 2 runs (35 atoms): 1,143 to 1,255 s each on 32 vCPUs (AMD EPYC, Intel Xeon).", "r²SCAN+rVV10 levels on a fine mesh in VASP (35 atoms): 375 s on 32 vCPUs (Intel Xeon).", "PBEsol relaxation under constant forces in VASP, 2 runs (35 atoms): 474 to 518 s each on 32 vCPUs (AMD EPYC).", "PBEsol levels on a fine mesh in VASP, 4 runs (35 atoms): 307 to 414 s each on 32 vCPUs (AMD EPYC).", "LDA relaxation in VASP, 3 runs (35 atoms): 547 to 864 s each on 32 vCPUs (AMD EPYC).", "LDA forces on displaced atoms in VASP, 13 runs (35 atoms): 242 to 1,503 s each on 32 vCPUs (AMD EPYC, Intel Xeon).", "LDA permittivity and Born charges by perturbation theory in VASP (35 atoms): 691 s on 32 vCPUs (AMD EPYC).", "LDA relaxation under constant forces in VASP, 2 runs (35 atoms): 311 to 345 s each on 32 vCPUs (AMD EPYC).", "LDA levels on a fine mesh in VASP (35 atoms): 388 s on 32 vCPUs (AMD EPYC).", "HSE06 single point in VASP, 5 runs (10 to 35 atoms): 59 to 1,574 s each on 32 vCPUs (AMD EPYC, Intel Xeon).", "dielectric-dependent hybrid single point in VASP (35 atoms): 1,429 s on 32 vCPUs (AMD EPYC).", "PBEsol relaxation in VASP, 6 runs (10 to 24 atoms): 11 to 577 s each on 16 vCPUs (AMD EPYC, Intel Xeon).", "PBEsol forces on displaced atoms in VASP, 8 runs (24 atoms): 512 to 931 s each on 16 vCPUs (AMD EPYC, Intel Xeon).", "r²SCAN+rVV10 relaxation in VASP, 2 runs (10 to 24 atoms): 203 to 1,492 s each on 16 vCPUs (AMD EPYC).", "PBEsol permittivity and Born charges by perturbation theory in VASP (24 atoms): 1,226 s on 16 vCPUs (AMD EPYC).", "r²SCAN+rVV10 forces on displaced atoms in VASP, 2 runs (24 atoms): 730 to 773 s each on 16 vCPUs (Intel Xeon).", "LDA relaxation in VASP, 2 runs (10 to 24 atoms): 18 to 877 s each on 16 vCPUs (AMD EPYC, Intel Xeon).", "LDA forces on displaced atoms in VASP (24 atoms): 286 s on 16 vCPUs (Intel Xeon).", "PBEsol levels on a fine mesh in VASP, 2 runs (10 to 24 atoms): 49 to 295 s each on 16 vCPUs (AMD EPYC, Intel Xeon)."]}